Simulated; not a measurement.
{"property": "core-level binding energies and their shifts (XPS)", "surface": "hydroxylated α-Al₂O₃(0001), with 15.3 bridging OH per nm²", "species": "HfI4 (hafnium tetraiodide), adsorbed whole. Its Hf is bonded to 3 O of the surface. It accepts 7 hydrogen bonds.", "structure_from": "r²SCAN+rVV10 in our DFT code relaxed it, after a search with a learned potential. It's the lowest structure found in which the adsorbate stays whole, and its reactions, which may lead lower, weren't searched for. In that functional it lies at -2.79 eV from the clean slab and the free adsorbate.", "series": ["Core levels after adsorption of compounds of Hf on hydroxylated α-Al₂O₃(0001), with 15.3 bridging OH per nm², changing the ligands", "Core levels after adsorption of the compounds MI4 on hydroxylated α-Al₂O₃(0001), with 15.3 bridging OH per nm², changing the central atom M", "Core levels after adsorption of HfI4 on hydroxylated crystalline oxides, changing the oxide", "Core levels after adsorption of HfI4 on the metals, nitrides and oxides that meet in selective deposition, changing the surface", "Core levels after adsorption of HfI4 on α-Al₂O₃(0001), changing how the surface is ended"], "slab": "The slab was cut from the bulk crystal, with 4 Al–O₃–Al layers, of which the lowest is held. Each outer Al was replaced by three H. Its back is bare and relaxed. Here its cell has 49 Al, 84 O, 21 H, Hf and 4 I in all, on 1.37 nm², which makes 0.73 of the added species per nm².", "definition": "A binding energy is the energy that takes one electron out of that atom's core shell, with the other electrons relaxed and the nuclei held, as in the main line of an X-ray photoelectron spectrum (XPS). It counts from the clean face's vacuum level, with the substrate's own lines held where they are on the clean face, as spectra are aligned in practice. A measured spectrum counts from the sample's Fermi level, and so lies several eV lower, so it's the distances between the lines here, the substrate's included, that compare with one. A shift is this line less the other, so that a positive one is a higher binding energy. Its initial-state part is the change in the depth of the shell's Kohn–Sham level without a hole, and its final-state part is the rest, which is negative where the hole is better screened. Satellites, multiplets and vibrations are left out.", "method": "Plane-wave PAW DFT in VASP 6.6.1, in r²SCAN, HSE06 and PBEsol, all on that one structure, with a cutoff of 450 eV, real-space projectors, Gaussian smearing of 0.05 eV, the Γ point, and the Coulomb kernel cut off across the vacuum. The PAW files are Al_GW, O, H, Hf_sv_GW and I. Each energy is the difference of two self-consistent total energies, with and without the hole (ΔSCF). The hole is spherical and has no spin, and the rest of the core is frozen. The runs have no spin. The electron leaves the slab. Our own classical correction turns the thin slab, with a hole in every cell, into a thick solid with one hole. It treats the hole as a charge in a layered dielectric (after Komsa and Pasquarello, Phys. Rev. Lett. 110, 095505, 2013), whose permittivity is the slab's own answer to a field in r²SCAN. With a hole the bands' fillings are held, with few or no empty bands, so VASP's warnings of too few bands and of their order are expected. The energy is minimised until a step gains under 3 meV, or for at most 16 steps (twice, if those still gain over 30), in PBEsol from the ground state's orbitals, and then in each other functional from the last one's. That aims at the state which grows out of the ground state, though where the hole pulls an empty level down, electrons can drift into it. Charges are Bader's, from critic2, and count the hole's own. They're only a rough guide to a shift, since a hole makes its atom's basin swell, and the border between two atoms of one element moves easily. So a species' gain of Bader electrons overstates what the hole draws from the slab, most of all where its atom is bonded to the surface. A bond here is a distance within about 0.4 Å of the sum of two covalent radii.", "scale": "The calculation gives only differences, so each functional is made to match one measured line of each element, which no shift depends on: Hf 4f7/2 at 14.2 eV from the Fermi level in hafnium (as given by the X-Ray Data Booklet), with HSE06 made to match r²SCAN on HfCl4 gas instead; I 3d5/2 at 627.56 eV in HI gas (as given by Beach, 1985); O 1s at 539.9 eV in H2O gas (as given by Ozaki et al., 2016); Al 2p3/2 at 72.7 eV from the Fermi level in aluminium (as given by Preobrajenski et al., 2021), with HSE06 made to match r²SCAN on AlCl3 gas instead. ", "known_errors": "Our lab check was on OH, water and small molecules on oxides, half of them on TiO₂. r²SCAN missed 14 measured shifts between two lines of one element in one sample by 0.30 eV on average, or 11% of their mean size (HSE06 by 0.31 eV and PBEsol by 0.29 eV), and by 1.1 at most, and had the right sign in 14 of the 14 of 0.2 eV or more. It missed 4 distances between lines of unlike elements by 0.34 eV on average, or 0.16% (HSE06 by 0.26 eV and PBEsol by 0.53 eV), and by 0.5 at most. That met our own marks. It had no case like this one, with such a species on this sort of substrate, so these values' errors may be larger. A transition metal's own line in a compound is less sure: r²SCAN missed 6 measured shifts of Ti, Cr, Fe and Co between gases by 0.45 eV on average, or 18% (HSE06 by 0.30 eV). The scale of Hf and Al is set in a metallic crystal, and carries over to other materials less well. On such scales r²SCAN's binding energies of gases were off from measurements by -0.1 to +0.1 eV for Sn, -1.2 to -0.3 eV for Ti, -1.1 to -0.3 eV for Cr, +0.3 to +0.4 eV for Fe and +0.2 to +0.9 eV for Co (at most 0.3%), and no other element was tested. A distance between such a line and another element's has that error too, and shifts between like compounds should be surer. On the molecules by which we chose the PAW files, r²SCAN's shifts differed on average from those of all-electron PySCF, whose whole core relaxes, by 0.04 eV for Hf (2%; 3 molecules; 0.25 eV in the final-state part alone), 0.05 eV for I (1%; 3 molecules; 0.32 eV in the final-state part alone), 0.03 eV for O (2%; 8 molecules; 0.05 eV in the final-state part alone) and 0.15 eV for Al (6%; 6 molecules; 0.09 eV in the final-state part alone). In tests on a few insulators and semiconductors, a line moved by 0.03 eV on average and 0.16 at most with the holes twice as far apart, at the same coverage (21 holes, in PBEsol); by 0.03 eV on average and 0.10 at most with a thicker slab (9 holes, in PBEsol); by 0.01 eV on average and 0.08 at most with a finer k-mesh (15 holes, in PBEsol); by 0.03 eV on average and 0.13 at most with a cutoff of 600 eV and exact projectors (9 holes, in r²SCAN). Between our thin slabs of one compound, the distance of the substrate's own lines from each other varies by up to about 0.4 eV (0.7 in SrTiO₃). No shift of a surface species from a free molecule was checked against measurements, and such a one also has the error of the face's vacuum level. The lines are for this coverage, and include the field of the species in the other cells. In three PBEsol tests outside metals, a quarter of the coverage moved a line by 0.14 to 0.37 eV, or 14 to 27% of the species' change to the vacuum level. A line also depends on its structure: bonds 0.02 Å shorter moved one molecule's Hf 4f by 0.22 eV.", "substrate": {"about": "Its own lines are of a hole on one atom near the clean slab's middle, which is only 4 Å under its outermost atoms, moved by their initial-state shifts to the mean of that element's atoms there.", "binding_energy_eV": {"Al 2p3/2": {"r²SCAN": 77.52, "HSE06": 77.42, "PBEsol": 77.28}, "O 1s": {"r²SCAN": 534.24, "HSE06": 534.16, "PBEsol": 534.34}}, "standard_deviation_of_those_atoms'_levels_in_r²SCAN_eV": {"Al": 0.13, "O": 0.04}, "electronic_permittivity_in_the_slab's_middle_in_r²SCAN": 3.1, "change_of_the_vacuum_level_from_the_clean_face's_in_r²SCAN_eV": 2.11}, "lines": [{"line": "Hf 4f7/2", "atom": "Hf1", "which_is": "Hf in HfI4, bonded to 4 I, and to 3 O of the surface", "atoms_like_it_with_itself": 1, "bond_lengths_ang": {"I": [2.86, 2.91, 2.94, 2.96], "surface O": [2.21, 2.25, 2.28]}, "height_over_the_clean_face's_outermost_heavy_atom_ang": 1.7, "binding_energy_eV": {"r²SCAN": 21.23, "HSE06": 21.25, "PBEsol": 20.87}, "shifts": [{"from": "free HfI4's Hf bonded to 4 I", "eV": {"r²SCAN": -2.06, "HSE06": -2.08, "PBEsol": -2.09}, "initial-state_part_in_r²SCAN_eV": -1.32, "final-state_part_in_r²SCAN_eV": -0.74}], "in_r²SCAN": {"bader_charge_without_and_with_the_hole_e": [2.3, 2.11], "species'_gain_of_bader_electrons_with_the_hole": 0.3, "correction_for_the_hole's_images_already_included_eV": 2.49}}, {"line": "I 3d5/2", "atom": "I2", "which_is": "I in HfI4, bonded to Hf", "atoms_like_it_with_itself": 4, "bond_lengths_ang": {"Hf": [2.91]}, "hydrogen_bonds": ["accepted from O, 2.62 Å from the H", "accepted from O, 2.70 Å from the H"], "height_over_the_clean_face's_outermost_heavy_atom_ang": 3.0, "binding_energy_eV": {"r²SCAN": 622.84, "HSE06": 622.84, "PBEsol": 622.97}, "shifts": [{"from": "free HfI4's I bonded to Hf", "eV": {"r²SCAN": -3.45, "HSE06": -3.5, "PBEsol": -3.35}, "initial-state_part_in_r²SCAN_eV": -2.61, "final-state_part_in_r²SCAN_eV": -0.84}], "in_r²SCAN": {"bader_charge_without_and_with_the_hole_e": [-0.58, 0.07], "species'_gain_of_bader_electrons_with_the_hole": 0.17, "range_of_the_like_atoms'_initial-state_shifts_from_this_one_eV": [-0.06, 0.1], "correction_for_the_hole's_images_already_included_eV": 2.52}}, {"line": "O 1s", "atom": "O3", "which_is": "surface O bonded to H and 2 Al, and to Hf of the species", "atoms_like_it_with_itself": 3, "bond_lengths_ang": {"H": [0.99], "Al": [1.92, 2.02], "species Hf": [2.25]}, "hydrogen_bonds": ["donated to O, 2.09 Å from the H", "donated to O, 2.01 Å from the H"], "height_over_the_clean_face's_outermost_heavy_atom_ang": 0.0, "binding_energy_eV": {"r²SCAN": 536.15, "HSE06": 536.09, "PBEsol": 536.11}, "shifts": [{"from": "the substrate's own line", "eV": {"r²SCAN": 1.91, "HSE06": 1.94, "PBEsol": 1.77}, "initial-state_part_in_r²SCAN_eV": 1.74, "final-state_part_in_r²SCAN_eV": 0.17}], "in_r²SCAN": {"bader_charge_without_and_with_the_hole_e": [-1.48, -0.94], "range_of_the_like_atoms'_initial-state_shifts_from_this_one_eV": [-0.04, 0.13], "correction_for_the_hole's_images_already_included_eV": 2.32}}], "agreement_of_the_functionals": {"shifts_whose_sign_they_agree_on": 3, "shifts_whose_sign_they_disagree_on": 0, "their_mean_span": "0.11 eV, or 5% of the shifts' mean size"}, "clean_face's_top_atoms'_binding_energies_in_r²SCAN_eV": ["O bonded to H and 2 Al, 0.0 Å deep: 535.89", "O bonded to 4 Al, 2.2 Å deep: 534.48"], "structure": {"about": "In Å, with z along the outward normal. The atoms with lines are numbered, and the rest of the species and the slab's nearest atoms follow.", "cell_ang": [[12.576, 0.0, 0.0], [-6.288, 10.891, 0.0], [0.0, 0.0, 20.0]], "atoms": ["Hf1 0.00 0.00 0.00", "I2 1.77 -1.94 1.24", "O3 1.39 -0.38 -1.72", "I -1.93 -1.88 1.22", "I 1.80 1.80 1.30", "I -1.96 1.85 1.19", "H 2.18 0.21 -1.71", "Al 1.85 -1.99 -2.68", "Al 0.04 0.10 -3.15", "O -1.05 -0.85 -1.76", "O -0.20 1.49 -1.72", "H 2.60 2.30 -0.92", "H -3.07 1.15 -0.89", "H -3.50 -1.67 -0.85", "H 0.94 -3.22 -0.89", "H -2.20 -3.46 -0.86", "O 0.45 -1.50 -3.92", "H 3.43 -2.26 -0.87", "H -0.93 -1.83 -1.77", "O 2.94 -1.01 -3.90", "O 1.22 1.24 -3.93", "O 0.68 -3.05 -1.81", "H -1.10 1.90 -1.72", "O 2.48 2.20 -1.88", "O 3.36 -2.42 -1.81", "H -1.85 3.86 -0.88", "O 4.26 0.03 -1.79", "H 4.48 -0.19 -0.88", "Al 0.95 2.70 -2.65", "O -3.00 1.09 -1.85"]}, "run_times": ["the ground state of a slab in VASP, in PBEsol and then r²SCAN and then HSE06, with its answer to a field (159 atoms): 2,228 s on 16 vCPUs (AMD EPYC).", "a core hole of a slab in VASP, in PBEsol and then r²SCAN and then HSE06, 3 runs (159 atoms): 1,149 to 1,732 s each on 16 vCPUs (AMD EPYC)."]}